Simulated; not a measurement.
{"formula": "Tl2Hg3S4", "space_group": "C2/c", "property": "effective masses", "method": {"name": "r²SCAN+rVV10 without spin–orbit coupling or phonons, as the bare bands' conductivity masses, averaged over each edge's carriers at 300 K", "program": "The DFT code and BoltzTraP2 26.3.1", "known_error": "In our tests against HSE06 with spin–orbit coupling, r²SCAN's mean masses were 8% off for the electrons of 12 semiconductors and 13% off for the holes of nine, which were mostly too light."}, "notes": ["A carrier's mass is the harmonic mean over directions.", "The distance to the next band is the least at one k-point, among the states within 0.1 eV of the edge.", "Spin–orbit coupling on its heavy atoms can change the masses markedly.", "Coordinates of k are in the reciprocal axes of the conventional cell.", "The remaining notes are on the crystal's structure and ground state.", "The gap in r²SCAN+rVV10 is typically 20 to 30% too narrow, by our tests."], "values": {"electron_mass_mₑ": 0.36, "electron_masses_by_direction_mₑ": {"along [101]": 0.3, "at 8° from [10−1]": 0.37, "along b": 0.43}, "electron_density_of_states_mass_mₑ": 0.34, "effective_density_of_conduction_states_at_300_K_per_cm3": 5.1e+18, "conduction_bottom_at": "Γ", "distance_to_the_next_conduction_band_eV": 0.55, "hole_mass_mₑ": 1.0, "hole_masses_by_direction_mₑ": {"at 5° from c": 0.87, "along b": 0.96, "at 5° from the normal to the bc plane": 1.2}, "hole_density_of_states_mass_mₑ": 3.7, "effective_density_of_valence_states_at_300_K_per_cm3": 1.8e+20, "valence_top_at": "near k = (0.73, 0.4, −0.24)", "distance_to_the_next_valence_band_eV": 0.0}, "structure": {"cell": {"a": 11.538, "b": 6.734, "c": 12.999, "beta": 114.91}, "sites": [["Tl", "8f", 0.1744, 0.0786, 0.0499], ["Hg", "4e", 0, 0.125, 0.25], ["Hg", "8f", 0.059, 0.3869, 0.6527], ["S", "8f", 0.0888, 0.3516, 0.4265], ["S", "8f", 0.1804, 0.1117, 0.7556]], "relaxed_in": "r²SCAN+rVV10", "starting_structure": "a measured one from the Crystallography Open Database"}, "ground_state": {"method": "r²SCAN+rVV10", "program": "dft", "energy_above_hull_meV_per_atom": 0, "magnetic_order": "none"}, "run_times": {"this_property": ["r²SCAN+rVV10 single point with band energies, 6 runs (18 atoms, 24 k-points): from 15 s (bands at 40 k-points) to 59 s (bands at 320 k-points) on 16 vCPUs (AMD EPYC), summing to 3.6 min.", "r²SCAN+rVV10 single point with band energies (18 atoms, 24 k-points, bands at 1 k-point): 15 s on 4 vCPUs (AMD EPYC).", "BoltzTraP2, band interpolation and Boltzmann transport (18 atoms, 6 bands, 777 irreducible k-points): 17 s on 4 vCPUs (Intel Xeon).", "Together these used 59 vCPU-minutes."]}}